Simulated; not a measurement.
{"formula": "Ba3Ge2Te6", "space_group": "I4/mmm", "property": "relaxed structure and formation energy", "method": {"name": "r²SCAN+rVV10", "program": "dft"}, "notes": ["A learned potential took the relaxation's first steps, and DFT finished it. No distortion of lower symmetry was looked for, except any that an order of spins or orbitals brings, so the crystal may be unstable against one.", "The values with spin–orbit coupling rest on a further run, with no atom moved. All the others leave it out.", "The hull is built from a list of measured and predicted phases of these elements, in the same method. Most of those were relaxed by a learned potential and then loosely by DFT, which in a few left the potential's cell as it was.", "The states at the Fermi level are averaged over about 0.1 eV.", "A label such as Ba1 counts that element's sites, in the structure's order.", "The formation energy is relative to bcc Ba, diamond Ge and trigonal Te.", "Our list of phases has no other structure of this formula, so none was compared."], "structure": {"cell": {"a": 5.436, "c": 27.625}, "sites": [["Ba", "2a", 0, 0, 0], ["Ba", "4e", 0, 0, 0.1722], ["Ge", "4e", 0, 0, 0.3929], ["Te", "4e", 0, 0, 0.2985], ["Te", "8g", 0, 0.5, 0.0836]], "relaxed_in": "r²SCAN+rVV10", "before_relaxation": {"source": "a calculated one from the Alexandria database", "space_group": "I4/mmm", "cell": {"a": 5.497, "c": 28.11}, "sites": [["Ba", "2a", 0, 0, 0], ["Ba", "4e", 0, 0, 0.1729], ["Ge", "4e", 0, 0, 0.3929], ["Te", "4e", 0, 0, 0.2987], ["Te", "8g", 0, 0.5, 0.0838]]}}, "values": {"formation_energy_eV_per_atom": -1.1, "energy_above_hull_meV_per_atom": 125, "cohesive_energy_eV_per_atom": 3.81, "band_gap_eV": 0.0, "states_at_fermi_level_per_eV_per_atom": 0.22, "unenhanced_sommerfeld_coefficient_mJ_per_K2_per_mol_of_atoms": 0.51, "density_g_per_cm3": 5.38, "volume_Å3_per_atom": 37.11, "magnetic_order": "none", "formation_energy_with_spin_orbit_eV_per_atom": -1.097, "band_gap_with_spin_orbit_eV": 0.0, "states_at_fermi_level_with_spin_orbit_per_eV_per_atom": 0.21, "dimensions_of_bonding": 3, "is_polar": false, "nearest_neighbours_Å": {"Ge–Te": 2.61, "Ba–Te": 3.49}, "neighbours": {"Ba1": "8 Te at 3.57 Å [BaTe₈ cube]", "Ba2": "9 Te (1 at 3.49, 4 at 3.66 and 4 at 3.93 Å)", "Ge": "5 Te (1 at 2.61 and 4 at 2.79 Å) [GeTe₅ square pyramid]", "Te1": "1 Ge at 2.61 Å and 5 Ba (1 at 3.49 and 4 at 3.93 Å)", "Te2": "2 Ge at 2.79 Å (153° apart) and 4 Ba (2 at 3.57 and 2 at 3.66 Å)"}, "lowest_mixture_of_other_formulas": [{"formula": "Ba2Ge2Te5", "space_group": "Pna2_1", "share_of_atoms": 0.818, "formation_energy_eV_per_atom": -1.027, "structure_is_from": "the Materials Project"}, {"formula": "BaTe", "space_group": "Fm-3m", "share_of_atoms": 0.182, "formation_energy_eV_per_atom": -2.114, "structure_is_from": "the Materials Project"}], "energy_above_that_mixture_meV_per_atom": 125}, "notes_on_the_results": {"notes": ["Through its 8 Te, Ba1 shares faces with 2 Ba, edges with 4 Ba and 8 Ge, and corners with 8 Ba. Through its 9 Te, Ba2 shares faces with 5 Ba and 4 Ge, edges with 4 Ba, and corners with 8 Ba and 1 Ge. Through its 5 Te, Ge shares faces with 4 Ba, edges with 4 Ba, and corners with 1 Ba and 4 Ge (Ge–Te–Ge 153°).", "No moments survive from a start with parallel spins.", "Its electrons could fill whole bands, but these overlap the next by at least 1.56 eV."], "on_the_method": {"known_error": "On compounds with a large volume per atom in our tests, it missed measured formation enthalpies by 0.06 eV per atom and volumes by 1.7% on average. Its competing phases and elements may have used any of our builds. Put on one zero, their energies agreed within 0.13 meV per atom in nine of ten, but about one magnetic run in fifty ended in another state."}}, "run_times": {"relaxation_and_ground_state": ["The learned potential PET-MAD, first guess at the structure, which DFT may not use (11 atoms): 14 s on 4 vCPUs (AMD EPYC).", "r²SCAN+rVV10 single point, 3 runs (11 atoms): from 11 s (100 k-points, light settings) to 16 s (100 k-points, spin-polarised, light settings) on 4 vCPUs (AMD EPYC), summing to 42 s.", "r²SCAN+rVV10 relaxation, 2 runs (11 atoms): 9 s (243 k-points, 5 steps) and 14 s (100 k-points, 6 steps) on 16 vCPUs (AMD EPYC).", "r²SCAN+rVV10 single point with band energies (11 atoms, 100 k-points, bands at 65 k-points): 9 s on 16 vCPUs (AMD EPYC).", "r²SCAN+rVV10 single point with density of states (11 atoms, 64 k-points, 512-point k-mesh for the density of states): 11 s on 16 vCPUs (AMD EPYC).", "r²SCAN+rVV10+SOC single point with density of states (11 atoms, 64 k-points, 512-point k-mesh for the density of states): 28 s on 16 vCPUs (AMD EPYC).", "Together these used 23 vCPU-minutes."]}}